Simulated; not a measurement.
{"molecule": "SiMe2Br2", "what": "The cross section and rate for the ionisation of dibromodimethylsilane by electrons, with its polarisability, in the gas", "formula": "C2H6Br2Si", "ligands": {"Me": "methyl"}, "about": "Each species is calculated as one molecule in vacuum, in its lowest form found. Molecules are chosen to fill series, and some have never been made.", "series": ["The ions of MMe2Br2, in the gas", "The ions of SiBr2X2, in the gas", "The ions of SiMe2X2, in the gas", "The ions of SiMeₙBr2, in the gas", "The ions of SiMe₄₋ₙBrₙ, in the gas", "The ions of SiMe2Brₙ, in the gas"], "method": {"structure": "The lowest form found of the neutral, a singlet, from starts that the learned potential OrbMol-v2 proposed. It was relaxed in ωB97X-D3(BJ), in PySCF.", "cross_section": "The binary-encounter-Bethe (BEB) model of Kim and Rudd (Phys. Rev. A 50, 3954), a formula with no fitted constant, on the binding and kinetic energies of Hartree–Fock orbitals from PySCF 2.15.1. Those are in def2-TZVP. The level with the largest share (94%) of the orbital that ωB97X-D3(BJ)'s ion lacks is moved to ωB97M-V's vertical ionisation energy, as is any that lies above that, and the others keep Hartree–Fock's energies, which are often too deep. The rates depend strongly on those levels, so they're rougher than the peak. It's the total over all the ions that a collision gives, but leaves out excitation followed by autoionisation. Orbitals of like energies are listed together. Atoms beyond Ne have that basis uncontracted, and SBKJC core potentials, after Huo and Kim (Chem. Phys. Lett. 319, 576). Ionisation from those cores is left out.", "on_G₀W₀'s_levels": "The same sum, on ωB97X-D3(BJ)'s orbitals in that basis, with their binding energies from PySCF's G₀W₀ (density-fitted, by analytic continuation), and with no level moved. Each estimates a band of the photoelectron spectrum, without spin–orbit coupling, though beyond about 20 eV a real band often breaks up into satellites. Levels that DFT puts deeper than 40 eV only keep DFT's energies, and are marked so. A level's make-up is Löwdin's, in the free atoms' orbitals.", "dipole_and_polarisability": "ωB97M-V without its VV10 term, in PySCF, with all electrons in x2c-TZVPPall and diffuse functions. The polarisability is the electronic part alone, from the dipole in small static fields."}, "checks_against_measurements": ["On 13 measured peak cross sections of main-group molecules (etchants, CO2 and halides of Si, Ga, Ge and Sn), BEB on Hartree–Fock's levels is off by a mean of 1.54 Å² (20.6%), and it misses the limits that were set beforehand (20% in values, 50% in their differences, and 85% of those with the right sign). Its mean signed error is -9.8%, and its largest is 3.71 Å². Its differences between related molecules are 38% off, and 10 of the 11 that are clearly not zero have the right sign. On those 13, BEB on G₀W₀'s levels is off by 22.7%, and misses the limits too. On 7 more (alcohols, oxides of nitrogen and C2H2), which are too few to judge, the two are off by 12.5% and 20.6%, or 16.1% and 19.5% with a rough value for SiMe4.", "The rates, and the cross sections away from the peak, aren't checked.", "On 240 measured photoelectron bands up to 20 eV, of 50 small closed-shell molecules with no metal (matched in order), G₀W₀ is off by a mean of 0.24 eV (1.6%) and at most 1.0 eV, which passes the limit of 3% that was set beforehand. On 58 measured first bands of closed shells, many with heavy atoms, G₀W₀ is off by a mean of 0.15 eV (1.3%) and at most 0.5 eV, which passes the limit of 3% that was set beforehand. Radicals' aren't checked.", "On 16 measured polarisabilities (of hydrides, halides, three metallocenes and OsO4), ωB97M-V is off by a mean of 0.31 Å³ (3.6%), which passes the limit of 6% that was set beforehand, as do its trends. It had no case like this one, so this counts as unchecked."], "doubts": ["Some of these results are doubtful; see the notes after them."], "vertical_ionisation_energy_eV": {"ωB97M-V": 10.32, "PBE0-D3(BJ)": 9.94, "r²SCAN-D4": 9.72, "B2GP-PLYP-D3(BJ)": 10.25, "CCSD(T)": 10.43}, "Hartree–Fock_orbitals_[binding_eV,kinetic_eV,electrons]": [[11.0, 19.1, 2, "moved to the ionisation energy"], [11.2, 22.1, 2], [11.4, 18.3, 2], [11.7, 19.7, 2], [13.2, 20.3, 4], [13.4, 24.4, 2], [15.6, 25.4, 4], [16.1, 23.6, 4], [17.9, 17.9, 2], [25.9, 33.3, 2], [26.5, 29.4, 2], [27.9, 13.4, 2], [28.8, 12.9, 2], [305.4, 435.8, 4]], "BEB_cross_section_Å²": {"12 eV": 0.483, "15 eV": 2.46, "20 eV": 6.47, "30 eV": 11.8, "50 eV": 15.7, "70 eV": 16.2, "100 eV": 15.4, "200 eV": 11.7, "500 eV": 6.65, "1000 eV": 3.97}, "its_peak": {"eV": 66, "Å²": 16.2}, "BEB_rate_coefficient_for_Maxwellian_electrons_m³_per_s": {"kT = 2 eV": {"value": 3.6e-16, "with_the_methods'_highest_and_lowest_ionisation_energies": [3.5e-16, 4.1e-16]}, "kT = 3 eV": {"value": 3.2e-15, "with_the_methods'_highest_and_lowest_ionisation_energies": [3.2e-15, 3.5e-15]}, "kT = 5 eV": {"value": 2.2e-14, "with_the_methods'_highest_and_lowest_ionisation_energies": [2.2e-14, 2.4e-14]}, "kT = 10 eV": {"value": 1.2e-13, "with_the_methods'_highest_and_lowest_ionisation_energies": [1.2e-13, 1.2e-13]}}, "on_G₀W₀'s_levels": {"G₀W₀_levels_[binding_eV,kinetic_eV,electrons,make-up]": [[10.5, 19.3, 2, "99% Br 4p"], [10.6, 23.1, 2, "72% Br 4p, 22% C 2p"], [10.9, 18.6, 2, "98% Br 4p"], [11.1, 20.2, 2, "86% Br 4p"], [12.5, 24.6, 2, "49% C 2p"], [12.6, 20.7, 4, "60% Br 4p"], [14.7, 25.7, 4, "58% C 2p, 34% H 1s"], [15.2, 23.5, 4, "54% C 2p, 30% H 1s"], [16.6, 18.0, 2, "29% C 2p, 26% Br 4p"], [22.9, 34.1, 2, "52% C 2s, 36% H 1s"], [23.2, 30.1, 2, "46% C 2s, 30% H 1s"], [23.8, 13.7, 2, "87% Br 4s"], [24.5, 12.5, 2, "72% Br 4s"], [279.5, 435.4, 4, "99% C 1s", "DFT's"]], "BEB_cross_section_Å²": {"12 eV": 0.704, "15 eV": 3.08, "20 eV": 7.62, "30 eV": 13.4, "50 eV": 17.5, "70 eV": 17.9, "100 eV": 16.9, "200 eV": 12.7, "500 eV": 7.18, "1000 eV": 4.28}, "its_peak": {"eV": 64, "Å²": 18.0}, "BEB_rate_coefficient_for_Maxwellian_electrons_m³_per_s": {"kT = 2 eV": 4.5e-16, "kT = 3 eV": 4e-15, "kT = 5 eV": 2.7e-14, "kT = 10 eV": 1.4e-13}, "agreement": "Its first level, at 10.51 eV, is 1% above ωB97M-V's vertical ionisation energy without its spin–orbit shift. Its peak is 11% above that on Hartree–Fock's levels, and its rate at kT = 3 eV is 23% above theirs."}, "in_ωB97M-V": {"dipole_moment_D": 2.36, "mean_polarisability_Å³": 13.8}, "atoms_in_ωB97X-D3(BJ)_Å": "Si 0.000 0.000 0.000; C -1.085 0.857 1.232; H -0.890 0.471 2.236; H -0.889 1.932 1.221; H -2.137 0.692 0.992; C 1.815 0.210 0.300; H 2.081 1.270 0.267; H 2.083 -0.192 1.280; H 2.390 -0.318 -0.463; Br -0.479 0.781 -2.018; Br -0.477 -2.164 0.024", "notes_on_the_results": {"doubts": ["In PBE0-D3(BJ) and r²SCAN-D4, SiMe2Br2⁺ at the neutral's structure slid away from the electronic state that it started in."]}, "run_times": ["ωB97X-D3(BJ) relaxations of a neutral species, with its vibrations, and its single points in four functionals and with spin–orbit coupling, and its ions at that structure, its Hartree–Fock orbitals and its dipole in small fields, in PySCF (11 atoms): 901 s on 8 vCPUs (AMD EPYC).", "ωB97X-D3(BJ) single points of a neutral and its cation, with the neutral's Hartree–Fock orbitals and G0W0 levels, in PySCF (11 atoms): 169 s on 4 vCPUs (AMD EPYC)."]}